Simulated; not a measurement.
{"formula": "Ca2Pd3CuSn4", "space_group": "P-4m2", "property": "Mössbauer parameters", "of": {"nucleus": "119Sn"}, "method": {"name": "r²SCAN", "program": "dft", "known_error": "In our tests its isomer shifts missed 27 measured ones by 0.12 mm/s on average, and its splittings were typically a quarter off, and too large for tin(II)."}, "notes": ["The parameters are for atoms at rest. Velocities are for the γ ray of 23.87 keV. The splitting has the sign of eQVzz, for the excited level's tabulated quadrupole moment Q of −132 mb (Stone, IAEA, INDC(NDS)-0833, 2021). A site's number counts its element's sites in the structure's order.", "The isomer shift is against CaSnO₃ or SnO₂, from the density at the nucleus by a straight line that is fitted to the measured shifts of 27 sites. How well it ranks similar crystals hasn't been tested.", "Spin–orbit coupling is left out, which can move the gradients at and beside Sn. In our tests it moved some heavy elements' by next to nothing, and Bi's in Bi₂Se₃ by over half."], "values": {"sites": {"Sn1": {"isomer_shift_mm_per_s": 1.8, "quadrupole_splitting_mm_per_s": 0.92, "Vzz_1e21_V_per_m2": -11.1, "asymmetry": 0, "Vzz_axis": "along c"}, "Sn2": {"isomer_shift_mm_per_s": 1.8, "quadrupole_splitting_mm_per_s": 0.97, "Vzz_1e21_V_per_m2": -11.8, "asymmetry": 0, "Vzz_axis": "along c"}, "Sn3": {"isomer_shift_mm_per_s": 1.81, "quadrupole_splitting_mm_per_s": 0.1, "Vzz_1e21_V_per_m2": -1.09, "asymmetry": 0.65, "Vzz_axis": "at right angles to c"}}, "mean_isomer_shift_mm_per_s": 1.8}, "structure": {"cell": {"a": 4.506, "c": 10.859}, "sites": [["Ca", "2g", 0, 0.5, 0.2403], ["Pd", "1a", 0, 0, 0], ["Pd", "2g", 0, 0.5, 0.6354], ["Cu", "1b", 0.5, 0.5, 0], ["Sn", "1c", 0.5, 0.5, 0.5], ["Sn", "1d", 0, 0, 0.5], ["Sn", "2g", 0, 0.5, 0.8763]], "relaxed_in": "r²SCAN", "starting_structure": "a calculated one from the Alexandria database"}, "ground_state": {"method": "r²SCAN", "program": "dft", "energy_above_hull_meV_per_atom": 40, "magnetic_order": "none"}, "notes_on_the_results": {"notes": ["At Sn3, a coarser mesh of k-points changes the quadrupole splitting by 0.01 mm/s.", "By Löwdin's projections, Sn1's valence shell holds 1.40 s and 2.81 p electrons, of which the p orbital along the axis of Vzz holds 1.10 electrons, and the two across it 0.86 each on average; Sn2's valence shell holds 1.40 s and 2.82 p electrons, of which the p orbital along the axis of Vzz holds 1.10 electrons, and the two across it 0.86 each on average; Sn3's valence shell holds 1.46 s and 3.11 p electrons, of which the p orbital along the axis of Vzz holds 1.03 electrons, and the two across it 1.04 each on average. These counts move charge from anions to cations, so they compare only between sites with like neighbours, and to about 0.03 electron. In our tests such counts followed large changes of a gradient, but not always those of about 10%. In a few test crystals an s electron was worth about +3.6 mm/s of shift, and a p electron −0.4."]}, "run_times": {"this_property": ["r²SCAN single point with electric field gradients (10 atoms, 1,800 k-points): 39 s on 16 vCPUs (AMD EPYC).", "r²SCAN single point with electric field gradients (10 atoms, 784 k-points): 63 s on 4 vCPUs (AMD EPYC).", "r²SCAN single point (10 atoms, 384 k-points): 47 s on 4 vCPUs (AMD EPYC).", "Together these used 18 vCPU-minutes."]}}